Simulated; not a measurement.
{"formula": "PuRu3C", "space_group": "Pm-3m", "property": "Mössbauer parameters", "of": {"nucleus": "99Ru"}, "method": {"name": "r²SCAN", "program": "dft", "known_error": "In our tests its isomer shifts missed 11 measured ones by 0.06 mm/s on average, of a range of 1.9."}, "notes": ["The parameters are for atoms at rest. Velocities are for the γ ray of 89.4 keV. The coupling is eQVzz, for the excited level's tabulated quadrupole moment Q of +231 mb (Stone, IAEA, INDC(NDS)-0833, 2021).", "The hyperfine field rests on the calculated magnetic order, leaves out its orbital and dipolar parts, which can be as large, and isn't given as a value. In our tests on two oxides, with parallel spins, it was 0.9 and 2.9 times the measured one.", "The isomer shift is against Ru metal, from the density at the nucleus by a straight line that is fitted to the measured shifts of 11 sites. Four of those are complex ions, which we calculated in salts of our own choice. We haven't compared this nucleus's calculated couplings with measured ones.", "Spin–orbit coupling is left out, which can move the gradients at and beside Pu. In our tests it moved some heavy elements' by next to nothing, and Bi's in Bi₂Se₃ by over half.", "The gradients are those of the magnetic state, whose order, uneven filling of the orbitals or slight distortion can give a site a gradient or an asymmetry that the structure's symmetry forbids.", "A range runs over a site's atoms, which the magnetic state makes differ.", "The remaining notes are on the crystal's structure and ground state.", "A partly filled 5f shell has several states in r²SCAN, and a calculation can end in one that is up to 0.1 eV per atom above the lowest, with another gap and another ranking of the magnetic orders. In our tests, r²SCAN's volumes for metals with moments on plutonium ran from 6% too small to 10% too large.", "The ground state's moments on plutonium are the spins alone, without the orbital moments that spin–orbit coupling brings. The real moments on plutonium, and their order, may be quite different, and in many such metals they vanish.", "DFT can miss strong correlation in the 5f bands of plutonium, so the real states at the Fermi level may be quite different.", "r²SCAN can give a metal moments that are too large, or that the real one lacks, and can choose the wrong order."], "caution": "The crystal's structure or ground state is in some doubt; see the notes after the results.", "structure": {"cell": {"a": 4.147}, "sites": [["Pu", "1a", 0, 0, 0], ["Ru", "3c", 0, 0.5, 0.5], ["C", "1b", 0.5, 0.5, 0.5]], "relaxed_in": "r²SCAN", "starting_structure": "a calculated one from the Materials Project"}, "values": {"sites": {"Ru": {"isomer_shift_mm_per_s": -0.31, "quadrupole_coupling_mm_per_s": -0.43, "Vzz_1e21_V_per_m2": -5.59, "asymmetry": {"from": 0.0, "to": 0.02}, "Vzz_axis": "along ⟨100⟩ (towards a neighbouring C)", "contact_hyperfine_field_T": null}}}, "ground_state": {"method": "r²SCAN", "program": "dft", "energy_above_hull_meV_per_atom": 0, "magnetic_order": "antiferromagnetic", "kind_of_order_is_decided_in_this_method": false}, "notes_on_the_results": {"notes": ["At Ru the calculation gives a contact hyperfine field of zero.", "By Löwdin's projections, Ru's d orbitals hold 7.19 electrons, and dxy + dx²−y² − (dxz + dyz)/2 − dz² is +0.48, with z along the axis of Vzz. These counts move charge from anions to cations, so they compare only between sites with like neighbours, and to about 0.03 electron. A positive imbalance makes Vzz more positive, but uneven p orbitals, which aren't counted, often outweigh it.", "The remaining notes are on the crystal's structure and ground state.", "The magnetic order is undecided, since the lowest states are too close to rank with confidence."]}, "run_times": {"this_property": ["r²SCAN single point with electric field gradients, 2 runs (10 atoms, spin-polarised): 60 s (1,296 k-points) and 98 s (2,816 k-points) on 16 vCPUs (AMD EPYC).", "r²SCAN single point (10 atoms, 686 k-points, spin-polarised): 46 s on 16 vCPUs (AMD EPYC).", "Together these used 54 vCPU-minutes."]}}